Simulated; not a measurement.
{"formula": "SnV4S8", "space_group": "F-43m", "property": "orbital make-up of the electronic states", "method": {"name": "r²SCAN, with Löwdin's projections of the states", "program": "our DFT code", "known_error": "In our tests on 61 crystals, our DFT code and VASP agreed within 0.05 eV on a centre and 1 point on a share nine times in ten, but another choice of orbitals often changes a share by 10 to 60% of itself, and typically moves a centre by 0.1 eV, or by 0.3 for an early metal's d and 0.7 for a metal's p."}, "notes": ["Our DFT code projects the states on free atoms' orbitals, made orthogonal by Löwdin's method, and our own script averages over energy, so counts and shares are approximate.", "A shell's centre is the mean energy of the middle 80% of its filled states, over all its element's atoms, and its marks are the means around their 10% and 90% points. Its count includes its share of the bonds, so a formally empty shell has one too.", "Energies are from the valence-band top, and states are counted down to −17 eV. A shell may have gaps between its marks, so its centre is a mean and needn't be a level. Weight in a distant band can pull a mark far out, and the centre too.", "The shares of the highest filled and the lowest empty state are means over any states that are degenerate with them. Those within 0.3 eV can differ, since a flatter band nearby can outweigh that state.", "The rest of the states lies in shells that aren't named, such as most elements' outer s, or in no orbital, as between the atoms. Most metals' empty p shells aren't projected on, so their neighbours' counts and shares take in part of that weight.", "These states are calculated without spin–orbit coupling, which would split Sn 5p.", "The remaining notes are on the crystal's structure and ground state.", "r²SCAN can choose the wrong magnetic order, or give one to a crystal that really has none."], "caution": "The crystal's structure or ground state is in some doubt; see the notes after the results.", "structure": {"cell": {"a": 9.986}, "sites": [["Sn", "4a", 0, 0, 0], ["V", "16e", 0.3924, 0.3924, 0.3924], ["S", "16e", 0.1396, 0.1396, 0.1396], ["S", "16e", 0.6236, 0.6236, 0.6236]], "relaxed_in": "r²SCAN", "starting_structure": "a calculated one, made by putting other elements into a structure from the Materials Project or the Crystallography Open Database and relaxing it with the learned potential PET-OMat"}, "values": {"filled_shells": {"Sn 5s": {"electrons_per_atom": 1.2, "centre_eV": -9.08, "lower_mark_eV": -14.4, "upper_mark_eV": -4.3}, "Sn 5p": {"electrons_per_atom": 1.9, "centre_eV": null, "lower_mark_eV": null, "upper_mark_eV": -2.4}, "V 3d": {"electrons_per_atom": 3.7, "centre_eV": -1.93, "lower_mark_eV": -5.6, "upper_mark_eV": -0.1}, "S 3p": {"electrons_per_atom": 4.6, "centre_eV": -3.39, "lower_mark_eV": -5.4, "upper_mark_eV": -1.7}}, "shares_within_0.3_eV_of_the_valence_band_top_percent": {"V 3d": 80, "S 3p": 16, "Sn 5p": 1, "the rest": 3}, "shares_within_0.3_eV_of_the_conduction_band_bottom_percent": {"V 3d": 77, "S 3p": 17, "Sn 5p": 1, "the rest": 4}, "shares_of_the_highest_filled_state_percent": {"V 3d": 65, "S 3p": 33, "the rest": 2}, "shares_of_the_lowest_empty_state_percent": {"V 3d": 78, "S 3p": 14, "Sn 5p": 4, "the rest": 5}}, "ground_state": {"method": "r²SCAN", "program": "our DFT code", "energy_above_hull_meV_per_atom": 12, "magnetic_order": "antiferromagnetic"}, "notes_on_the_results": {"notes": ["Part of Sn 5p lies far down, among the s bands, which pull its lower mark down to −13.6 eV, and can pull its centre too, which comes out at −6.75 eV, so neither is given as a value.", "The remaining notes are on the crystal's structure and ground state.", "In its magnetic order, a distortion strains the crystal by up to 1.1% and shifts atoms by up to 0.04 Å, which is averaged out in the structure that is given.", "Calculated moments can open a gap as narrow as this crystal's in one that is really a metal, as r²SCAN's do in TaSe₂, though a real gap may also be wider."]}, "run_times": {"this_property": ["Our DFT code, r²SCAN single point with density of states (26 atoms, 48 k-points, 384-point k-mesh for the density of states, spin-polarised): 2.3 min on 16 vCPUs (AMD EPYC)."]}}